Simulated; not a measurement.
{"material": "amorphous Y₀.₈Ti₀.₂O₁.₆ on 4H-SiC", "family": "amorphous insulators on GaN and silicon carbide", "design": {"channel": "4H-SiC", "host": "Y", "guest": "Ti", "share": 0.2, "nitrogen": 0}, "what": "one cell of amorphous Y₀.₈Ti₀.₂O₁.₆", "formula": "Ti8Y32O64", "method": "Quenched from the melt with the learned potential PET-MAD, which also gave the vibrations, and relaxed with its cell in r²SCAN (our DFT code). The gap with vibrations is from one snapshot, so its difference from the gap at rest is noisy. A gap is at Γ. It passes over one filled level for every 20 anions, and up to as many empty ones that are spread over fewer than ten atoms. The optical permittivity is from r²SCAN in VASP.", "check_against_measurements": {"summary": "Barriers for holes were compared with 18 photoemission values from three groups, mostly of simple oxides on GaN. A change of insulator within one group's values was 0.63 eV off, against 1.03 eV for predicting no change, but among the metal oxides alone it was hardly better than predicting no change. Barriers for electrons failed the same check (1.6 eV off, no better than no change), and oxynitrides, the interface's own dipole and the other properties are unchecked.", "properties": {"barrier for holes": {"bar": "missed, with an error in a change of 0.63 eV, where 0.5 was allowed and predicting no change gives 1.03", "least_change_taken_as_resolved": "0.65 eV"}}, "failed": {"barrier for electrons": "an error in a change of 1.63 eV, against a bar of 0.50 and 1.60 for predicting no change"}}, "known_limit": "Against 12 measured cases on GaN and SiC, ten of this method's conduction edges were within about 0.8 eV, as often high as low. MgO's was about 3 eV too low, and that of an oxide of Al and Ti 1.5 eV too high. So a change in the barrier for electrons between insulators was no better than predicting none.", "caveats": ["By our own rule, a cell is partly crystallised if its cations' strongest Bragg peak is over half a perfect crystal's. Glassy ones have 0.15 to 0.4 of it, and some lie between.", "The hybrid's gaps of these glasses can miss those of real films by about 2 eV either way. Silica's is 9.9 eV against a measured 8.9 (Afanas'ev and Stesmans, 2000), and MgO's barriers on GaN are 2.3 eV for holes and 0.1 for electrons, against a measured 1.2 and 2.8 (Supardan and colleagues, 2019)."], "quench_ps": 13.8, "partly_crystallised": false, "density_g_cm3": 4.689, "optical_permittivity_zz": 3.903, "gap_ev": {"r2scan": 3.629, "hse06": 4.856, "dielectric_dependent_pbe0": 5.683, "dielectric_dependent_pbe0_with_vibrations": 5.431}, "cations": {"Ti": {"anions_around": 5.125, "median_bond_angstrom": 1.917}, "Y": {"anions_around": 6.344, "median_bond_angstrom": 2.288}}, "largest_force_left_ev_angstrom": 0.045, "structure_from_learned_potential": {"lattice_angstrom": [[11.448, 0.0, 0.0], [0.0, 11.448, 0.0], [0.0, 0.0, 11.448]], "sites_fractional": [["O", 0.9971, 0.3732, 0.7699], ["O", 0.6894, 0.4086, 0.2129], ["O", 0.9306, 0.1588, 0.0467], ["O", 0.0672, 0.6985, 0.2818], ["O", 0.2238, 0.8967, 0.0137], ["O", 0.9087, 0.9926, 0.3863], ["Y", 0.1971, 0.8082, 0.1948], ["Y", 0.1009, 0.5522, 0.1385], ["Y", 0.8996, 0.7547, 0.1218], ["O", 0.2423, 0.3484, 0.8489], ["Y", 0.6428, 0.3382, 0.7543], ["O", 0.9704, 0.3237, 0.5101], ["O", 0.1991, 0.3678, 0.5558], ["Y", 0.6588, 0.5023, 0.0378], ["Y", 0.5508, 0.1134, 0.5007], ["O", 0.3891, 0.2075, 0.5093], ["Y", 0.5526, 0.25, 0.2134], ["Y", 0.4586, 0.7151, 0.0393], ["O", 0.4902, 0.5381, 0.939], ["O", 0.6842, 0.1381, 0.1423], ["Ti", 0.3902, 0.8483, 0.7824], ["Y", 0.4785, 0.5908, 0.7459], ["Y", 0.3466, 0.029, 0.0783], ["O", 0.6852, 0.0389, 0.8736], ["O", 0.2165, 0.4499, 0.294], ["O", 0.6843, 0.9855, 0.5336], ["Y", 0.9221, 0.5336, 0.8987], ["O", 0.9051, 0.5585, 0.0973], ["O", 0.0855, 0.361, 0.0976], ["O", 0.9193, 0.1368, 0.623], ["Ti", 0.106, 0.4067, 0.4264], ["O", 0.6928, 0.5302, 0.7603], ["O", 0.6553, 0.7024, 0.0242], ["O", 0.6277, 0.2399, 0.3874], ["Y", 0.0967, 0.264, 0.9287], ["O", 0.5904, 0.1613, 0.6832], ["Ti", 0.175, 0.9972, 0.7286], ["O", 0.7689, 0.3722, 0.6027], ["O", 0.8134, 0.6744, 0.5847], ["Ti", 0.4378, 0.8306, 0.3477], ["O", 0.5768, 0.7602, 0.384], ["O", 0.1818, 0.1337, 0.0653], ["O", 0.5092, 0.586, 0.1822], ["Y", 0.9027, 0.3547, 0.153], ["Y", 0.5024, 0.0841, 0.841], ["Y", 0.7609, 0.0554, 0.694], ["Ti", 0.0016, 0.8691, 0.3566], ["O", 0.8573, 0.7749, 0.31], ["O", 0.8051, 0.2327, 0.7831], ["O", 0.0791, 0.6485, 0.7175], ["Y", 0.0498, 0.9889, 0.9953], ["O", 0.1576, 0.9328, 0.3557], ["Y", 0.7217, 0.8445, 0.9097], ["Y", 0.6571, 0.808, 0.5627], ["O", 0.5823, 0.5832, 0.5601], ["O", 0.3548, 0.712, 0.8656], ["O", 0.0182, 0.7896, 0.5059], ["O", 0.3166, 0.5704, 0.6383], ["O", 0.4807, 0.9008, 0.9203], ["O", 0.0913, 0.5502, 0.494], ["O", 0.443, 0.4677, 0.37], ["O", 0.4257, 0.17, 0.9838], ["Y", 0.4077, 0.3616, 0.9342], ["Ti", 0.7281, 0.5417, 0.6011], ["O", 0.465, 0.3966, 0.7245], ["O", 0.3878, 0.3768, 0.1376], ["O", 0.3206, 0.7375, 0.3892], ["Y", 0.1641, 0.4731, 0.7222], ["O", 0.7646, 0.5216, 0.4292], ["Ti", 0.3665, 0.5089, 0.2284], ["Y", 0.8494, 0.0491, 0.2024], ["O", 0.3738, 0.1394, 0.2434], ["Y", 0.7563, 0.1913, 0.9704], ["O", 0.9745, 0.4489, 0.3149], ["O", 0.8921, 0.2133, 0.2962], ["O", 0.403, 0.8585, 0.1892], ["O", 0.1523, 0.2246, 0.3679], ["Y", 0.2243, 0.2652, 0.1992], ["O", 0.4362, 0.9632, 0.4365], ["O", 0.5089, 0.7916, 0.6936], ["Y", 0.0083, 0.1357, 0.456], ["O", 0.2469, 0.8309, 0.6975], ["Y", 0.3835, 0.3918, 0.5427], ["O", 0.817, 0.3866, 0.9803], ["O", 0.8761, 0.7144, 0.8779], ["O", 0.1085, 0.5408, 0.9248], ["O", 0.0109, 0.9202, 0.1853], ["O", 0.1127, 0.1019, 0.8321], ["Y", 0.6011, 0.5713, 0.3478], ["Y", 0.2011, 0.708, 0.5465], ["Y", 0.1566, 0.7292, 0.8844], ["Y", 0.2789, 0.0796, 0.424], ["O", 0.7679, 0.8675, 0.7203], ["Ti", 0.9062, 0.2911, 0.6663], ["O", 0.1525, 0.0487, 0.5816], ["O", 0.0752, 0.7333, 0.0544], ["O", 0.0576, 0.8919, 0.8082], ["O", 0.3413, 0.0116, 0.7649], ["Y", 0.9323, 0.6246, 0.4065], ["Y", 0.9395, 0.7784, 0.6999], ["O", 0.2881, 0.6267, 0.1394], ["Y", 0.7928, 0.3367, 0.4015], ["O", 0.6007, 0.3156, 0.9386], ["O", 0.8403, 0.9201, 0.0355]]}, "structure_after_r2scan": {"lattice_angstrom": [[11.901, 0.144, -0.02], [0.144, 11.572, -0.01], [-0.02, -0.01, 10.935]], "sites_fractional": [["O", 0.9945, 0.3696, 0.7709], ["O", 0.6684, 0.4112, 0.2209], ["O", 0.929, 0.1505, 0.0507], ["O", 0.0894, 0.6963, 0.3088], ["O", 0.2273, 0.8971, 0.0184], ["O", 0.9124, 0.9929, 0.3881], ["Y", 0.2056, 0.8014, 0.2029], ["Y", 0.1053, 0.5493, 0.1432], ["Y", 0.9091, 0.7582, 0.1044], ["O", 0.2514, 0.3575, 0.8366], ["Y", 0.6438, 0.3418, 0.746], ["O", 0.9749, 0.3263, 0.5119], ["O", 0.1945, 0.3591, 0.5617], ["Y", 0.6535, 0.4984, 0.0351], ["Y", 0.5366, 0.1075, 0.4916], ["O", 0.3778, 0.196, 0.5172], ["Y", 0.5429, 0.2456, 0.1926], ["Y", 0.4585, 0.7119, 0.0388], ["O", 0.4872, 0.5383, 0.9285], ["O", 0.6857, 0.1416, 0.1456], ["Ti", 0.3869, 0.8542, 0.7793], ["Y", 0.4598, 0.597, 0.7329], ["Y", 0.3532, 0.0232, 0.0729], ["O", 0.6806, 0.043, 0.8729], ["O", 0.2255, 0.4451, 0.3021], ["O", 0.6698, 0.9814, 0.5291], ["Y", 0.9139, 0.5312, 0.9012], ["O", 0.9184, 0.5608, 0.1017], ["O", 0.0961, 0.3566, 0.0926], ["O", 0.9108, 0.1383, 0.6177], ["Ti", 0.1052, 0.4024, 0.4303], ["O", 0.7435, 0.512, 0.7735], ["O", 0.6411, 0.6945, 0.0106], ["O", 0.6061, 0.2388, 0.383], ["Y", 0.114, 0.2733, 0.9119], ["O", 0.5892, 0.1666, 0.6769], ["Ti", 0.1773, 0.9965, 0.7265], ["O", 0.766, 0.3662, 0.5911], ["O", 0.8249, 0.6729, 0.5896], ["Ti", 0.4386, 0.8252, 0.3523], ["O", 0.5755, 0.7556, 0.3884], ["O", 0.1948, 0.1367, 0.0578], ["O", 0.5035, 0.585, 0.1859], ["Y", 0.9253, 0.3461, 0.1547], ["Y", 0.5049, 0.0847, 0.8364], ["Y", 0.7552, 0.0592, 0.6858], ["Ti", 0.0024, 0.8676, 0.3564], ["O", 0.8765, 0.7723, 0.3056], ["O", 0.7978, 0.2347, 0.7812], ["O", 0.0839, 0.6659, 0.7147], ["Y", 0.0688, 0.0053, 0.0009], ["O", 0.1554, 0.9298, 0.3534], ["Y", 0.7073, 0.8473, 0.9153], ["Y", 0.66, 0.8042, 0.5678], ["O", 0.6022, 0.5898, 0.5819], ["O", 0.3535, 0.7185, 0.8637], ["O", 0.0138, 0.7972, 0.5136], ["O", 0.3053, 0.5675, 0.6346], ["O", 0.4776, 0.9064, 0.9234], ["O", 0.0843, 0.5436, 0.5095], ["O", 0.4418, 0.4738, 0.3852], ["O", 0.437, 0.1743, 0.9888], ["Y", 0.4117, 0.366, 0.9243], ["Ti", 0.7462, 0.5416, 0.6059], ["O", 0.471, 0.4019, 0.717], ["O", 0.3896, 0.3787, 0.1363], ["O", 0.3247, 0.7351, 0.3888], ["Y", 0.1492, 0.4845, 0.7144], ["O", 0.7683, 0.5219, 0.4248], ["Ti", 0.3667, 0.5092, 0.2345], ["Y", 0.8428, 0.0413, 0.202], ["O", 0.3764, 0.1355, 0.2432], ["Y", 0.7592, 0.1968, 0.9729], ["O", 0.9941, 0.4538, 0.3073], ["O", 0.8826, 0.2168, 0.3005], ["O", 0.4045, 0.8557, 0.1887], ["O", 0.1495, 0.2213, 0.3599], ["Y", 0.2371, 0.2667, 0.1964], ["O", 0.4254, 0.9574, 0.4396], ["O", 0.5056, 0.796, 0.691], ["Y", 0.0053, 0.1411, 0.4489], ["O", 0.2503, 0.837, 0.6881], ["Y", 0.3704, 0.3793, 0.5459], ["O", 0.8169, 0.3856, 0.9974], ["O", 0.8778, 0.7211, 0.8932], ["O", 0.1011, 0.5398, 0.9169], ["O", 0.0065, 0.9197, 0.1741], ["O", 0.1151, 0.1068, 0.826], ["Y", 0.596, 0.5665, 0.3557], ["Y", 0.1872, 0.7096, 0.5318], ["Y", 0.1618, 0.7307, 0.8862], ["Y", 0.2718, 0.0733, 0.4241], ["O", 0.7696, 0.8719, 0.7211], ["Ti", 0.9013, 0.2915, 0.6626], ["O", 0.1477, 0.0517, 0.5778], ["O", 0.0871, 0.7272, 0.0638], ["O", 0.0645, 0.8962, 0.8155], ["O", 0.3376, 0.0155, 0.7708], ["Y", 0.935, 0.6209, 0.4058], ["Y", 0.941, 0.7879, 0.7083], ["O", 0.2896, 0.6219, 0.1402], ["Y", 0.7606, 0.3303, 0.3865], ["O", 0.6028, 0.3224, 0.9431], ["O", 0.801, 0.9104, 0.0618]]}, "run_times": ["r²SCAN and HSE06 on the channel's crystal in our DFT code (8 atoms): 8 s on 16 vCPUs (Intel Xeon).", "melt, quench and vibrations of the glass with PET-MAD, 6 runs (104 atoms): 2,164 to 2,673 s each on 4 vCPUs (AMD EPYC).", "r²SCAN relaxation of the glass in our DFT code, 6 runs (104 atoms): 203 to 1,506 s each on 16 vCPUs (AMD EPYC, Intel Xeon).", "levels of the glass in our DFT code, once with HSE06 and twice with dielectric-dependent PBE0, 6 runs (104 atoms): 273 to 730 s each on 16 vCPUs (AMD EPYC, Intel Xeon).", "melt and quench of the insulator on the channel with PET-MAD, 10 runs (271 atoms): 1,185 to 1,852 s each on 16 vCPUs (AMD EPYC).", "r²SCAN relaxation of the stack in our DFT code, 10 runs (367 atoms): 269 to 738 s each on 16 vCPUs (Intel Xeon)."]}